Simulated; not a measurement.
{"formula": "Ti3FeCu2Al3", "space_group": "P-62m", "property": "relaxed structure and formation energy", "method": {"name": "r²SCAN", "program": "dft", "known_error": "On alloys and other crystals with few anions or none in our tests, it missed measured formation enthalpies by 0.05 eV per atom and volumes by 1.5% on average. Its competing phases and elements may have used any of our builds. Put on one zero, their energies agreed within 0.13 meV per atom in nine of ten, but about one magnetic run in fifty ended in another state."}, "notes": ["A learned potential took the relaxation's first steps, and DFT finished it. No distortion of lower symmetry was looked for, except any that an order of spins or orbitals brings, so the crystal may be unstable against one.", "The hull is built from a list of measured and predicted phases of these elements, in the same method. Most of those were relaxed by a learned potential and then loosely by DFT, which in a few left the potential's cell as it was.", "In our tests the cohesive energies of 22 transition metals missed by 0.4 eV per atom on average, and a compound carries its elements' errors in proportion.", "The states at the Fermi level are averaged over about 0.1 eV.", "Our list of phases has no other structure of this formula, so none was compared.", "r²SCAN puts the magnetic metals Cr, Fe and Co too low in energy beside many of their compounds, so one that has been made can seem unstable, most of all where that element is among its competing phases. In our tests, the formation energies of CoSb, Co₂P, Zr₂Co, HfCo₂, FeGe, FeSi and Cr₃Si lay about 0.1 to 0.2 eV per atom above measured ones, but those of Pt's alloys with Cr or Fe (CrPt₃, FePt, FePt₃ and Fe₃Pt) lay about as far below."], "values": {"formation_energy_eV_per_atom": -0.286, "energy_above_hull_meV_per_atom": 104, "cohesive_energy_eV_per_atom": 4.43, "band_gap_eV": 0.0, "states_at_fermi_level_per_eV_per_atom": 0.53, "unenhanced_sommerfeld_coefficient_mJ_per_K2_per_mol_of_atoms": 1.26, "density_g_per_cm3": 5.22, "volume_Å3_per_atom": 14.4, "magnetic_order": "none", "dimensions_of_bonding": 3, "is_polar": false, "nearest_neighbours_Å": {"Ti–Fe": 2.39, "Cu–Al": 2.65}, "neighbours": {"Ti": "2 Fe at 2.39 Å (76° apart), 2 Cu at 2.67 Å, 6 Al (4 at 2.87 and 2 at 2.88 Å) and 2 Ti at 2.92 Å", "Fe": "6 Ti at 2.39 Å, 3 Al at 2.79 Å and 2 Fe at 2.92 Å", "Cu": "6 Al at 2.65 Å, 3 Ti at 2.67 Å and 2 Cu at 2.92 Å", "Al": "4 Cu at 2.65 Å, 1 Fe at 2.79 Å, 6 Ti (4 at 2.87 and 2 at 2.88 Å) and 2 Al at 2.92 Å"}, "lowest_mixture_of_other_formulas": [{"formula": "TiCuAl", "space_group": "Cmcm", "share_of_atoms": 0.556, "formation_energy_eV_per_atom": -0.401, "structure_is_from": "our own calculations"}, {"formula": "Ti2CuAl3", "space_group": "R-3m", "share_of_atoms": 0.222, "formation_energy_eV_per_atom": -0.442, "structure_is_by_analogy": true}, {"formula": "Ti2Fe3Al", "space_group": "P6_3/mmc", "share_of_atoms": 0.222, "formation_energy_eV_per_atom": -0.31, "structure_is_by_analogy": true}], "energy_above_that_mixture_meV_per_atom": 104}, "structure": {"cell": {"a": 7.155, "c": 2.923}, "sites": [["Ti", "3f", 0.2635, 0, 0], ["Fe", "1b", 0, 0, 0.5], ["Cu", "2c", "1/3", "2/3", 0], ["Al", "3g", 0.6097, 0, 0.5]], "relaxed_in": "r²SCAN", "before_relaxation": {"source": "a calculated one from the Alexandria database", "space_group": "P-62m", "cell": {"a": 7.177, "c": 2.96}, "sites": [["Ti", "3f", 0.2646, 0, 0], ["Fe", "1b", 0, 0, 0.5], ["Cu", "2c", "1/3", "2/3", 0], ["Al", "3g", 0.6113, 0, 0.5]]}}, "notes_on_the_results": {"notes": ["The formation energy is relative to ω-Ti (lower in r²SCAN than its usual form), ferromagnetic bcc Fe, fcc Cu and fcc Al.", "No lower state came from starting with parallel or opposed spins."]}, "run_times": {"relaxation_and_ground_state": ["The learned potential PET-OMat, first guess at the structure, which DFT may not use (9 atoms): 9 s on 4 vCPUs (AMD EPYC).", "r²SCAN single point, 9 runs (9 atoms): from 14 s (504 k-points, light settings) to 34 s (504 k-points, spin-polarised, light settings) on 4 vCPUs, summing to 3.4 min.", "r²SCAN single point, 8 runs (spin-polarised, light settings): from 16 s (18 atoms, 252 k-points) to 2.6 min (36 atoms, 192 k-points) on 16 vCPUs, summing to 6.7 min.", "r²SCAN relaxation (9 atoms, 351 k-points, 6 steps): 21 s on 4 vCPUs (AMD EPYC).", "r²SCAN relaxation, 4 runs (spin-polarised, 8 steps): from 25 s (9 atoms, 300 k-points) to 84 s (18 atoms, 144 k-points) on 16 vCPUs (AMD EPYC), summing to 3.0 min.", "r²SCAN single point, 4 runs (9 atoms, spin-polarised, light settings): from 63 s (351 k-points) to 97 s (648 k-points) on 4 vCPUs, summing to 5.1 min.", "r²SCAN single point with band energies (9 atoms, 504 k-points, bands at 156 k-points): 30 s on 4 vCPUs (AMD EPYC).", "Together these used 3.2 vCPU-hours."]}}